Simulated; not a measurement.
{"formula": "TiNiZn5", "space_group": "P4/mmm", "property": "magnetic ground state among collinear orders", "method": {"name": "r²SCAN", "program": "dft", "known_error": "On metals with no moment on V to Ni or in an f shell in our tests, it told rightly whether a magnet has a net moment or is an antiferromagnet in 4 of 7, gave moments to 7 of 18 that have no magnetic order, and made weak magnets' moments several times too large. Its competing phases and elements may have used any of our builds. Put on one zero, their energies agreed within 0.13 meV per atom in nine of ten, but about one magnetic run in fifty ended in another state."}, "notes": ["The moments are spins alone, and a site's is that within a sphere whose radius is about 0.4 of its atom's shortest bond.", "Plain r²SCAN's moments in the antiferromagnetic metals that we tested were about right where the measured ones are large, but 1 to 2 μB too high where those are about 2 μB or less. Plain r²SCAN also gives moments, small or large, to many metals that have no magnetic order."], "caution": "Some of these results are doubtful; see the notes after them.", "values": {"magnetic_order": "antiferromagnetic", "kind_of_order_is_decided_in_this_method": true, "net_moment_μB_per_formula_unit": 0.0, "site_moments_μB": {"Ti": [0.56, -0.56], "Ni": [0.28, -0.28]}, "list_of_orders": [{"order": "the ground state's order (spins opposed in all of the Ti–Ti pairs at 4.11 Å)", "energy_meV_per_magnetic_atom": -4.9}, {"order": "no moments", "energy_meV_per_magnetic_atom": 0}]}, "structure": {"cell": {"a": 4.088, "c": 6.088}, "sites": [["Ti", "1a", 0, 0, 0], ["Ni", "1b", 0, 0, 0.5], ["Zn", "1c", 0.5, 0.5, 0], ["Zn", "4i", 0, 0.5, 0.2875]], "relaxed_in": "r²SCAN", "starting_structure": "a calculated one from the Alexandria database"}, "ground_state": {"method": "r²SCAN", "program": "dft", "energy_above_hull_meV_per_atom": 33}, "notes_on_the_results": {"notes": ["By their coarse meshes of k-points, the list's energies can be several meV off.", "Spins are parallel out to 3.04 Å, and opposed in all of the Ni–Ni pairs at 4.09 Å and in all of the Ti–Ti pairs at 4.09 Å. The spins form alternating (110) layers, 2.9 Å apart. Only some starts reach its moments, and DFT often gives such a metal moments that the real one lacks, so this one's may not be real.", "This is the lowest state found from nine collinear starts. The list's distances and energies, per Ti or Ni atom, are from rougher runs with fewer k-points, on the structure relaxed from parallel spins. With the two compared states relaxed and with the full k-points, this state lies 13.4 meV per Ti or Ni atom below the state without moments."]}}